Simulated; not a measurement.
{"formula": "CeSiBO5", "space_group": "P3_1", "property": "dielectric response", "method": {"name": "r²SCAN+U (U = 1 eV on Ce) finite displacements for the vibrations and the Born charges, by forces and Berry phases, and HSE06 perturbation theory for the electronic permittivity, at 0 K, in its magnetic order", "program": "dft", "known_error": "In our tests of this method on magnetic insulators in which HSE06 gave a value, most of them with a U, the electronic permittivity was typically 5% from the measured one (12 crystals, whose mean errors reached 10%), and the static one typically 7% (15, many measured at room temperature, whose mean errors reached 21%)."}, "notes": ["Perturbation theory here doesn't take r²SCAN with spin, so the electronic permittivity is HSE06's, on the same structure.", "The indices and the reflectance, at normal incidence, hold well below the gap and above the vibrations, and the polarisability is by Clausius and Mossotti's relation. A single permittivity is a mean over directions, and the single index and the reflectance follow from the mean electronic permittivity. The principal indices are listed lowest first, and the birefringence is their spread.", "Tensors have x along a and y in the plane of a and b, and a Born tensor is that of the atom at its site's listed position, with a row for each direction of the field. An element's sites are numbered in the structure's order.", "The listed frequencies are harmonic, at Γ and transverse, with each degenerate set given once. Stability away from Γ wasn't calculated.", "The static permittivity is for a cell that keeps its shape, so it leaves out any part from a piezoelectric strain.", "The remaining notes are on the crystal's structure and ground state.", "In our tests on UO₂, CeO₂ and CeF₃, the gap in r²SCAN+U was about 1 to 3 eV too narrow (against the measured gaps in Chen and Kaltsoyannis, J. Phys. Chem. C 126, 11426, 2022; Lukens et al., Chemical Science, 2023; and Itoh et al., Journal of Luminescence, 2009).", "r²SCAN+U can choose the wrong magnetic order, or give one to a crystal that really has none."], "caution": "The crystal's structure or ground state is in some doubt; see the notes after the results.", "structure": {"cell": {"a": 6.858, "c": 6.698}, "sites": [["Ce", "3a", 0.0006, 0.412, 0], ["Si", "3a", 0.0018, 0.4168, 0.4989], ["B", "3a", -0.0141, 0.8852, 0.0264], ["O", "3a", -0.0057, 0.0535, 0.8912], ["O", "3a", 0.14, 0.3315, 0.3524], ["O", "3a", 0.1484, 0.6035, 0.6631], ["O", "3a", 0.3486, 0.1538, 0.3084], ["O", "3a", 0.5275, 0.3913, 0.6718]], "relaxed_in": "r²SCAN+U (U = 1 eV on Ce)", "starting_structure": "a measured one from the Crystallography Open Database"}, "values": {"static_permittivity": 10.7, "electronic_permittivity": 3.19, "ionic_permittivity": 7.5, "refractive_index": 1.79, "principal_refractive_indices": [1.781, 1.781, 1.793], "birefringence": 0.012, "reflectance_below_the_gap": 0.079, "electronic_polarisability_Å3_per_formula_unit": 9.15, "static_permittivity_tensor": [[10.5, 0, 0], [0, 10.5, 0], [0, 0, 11.1]], "electronic_permittivity_tensor": [[3.17, 0, 0], [0, 3.17, 0], [0, 0, 3.21]], "born_charges_e": [{"site": "Ce", "mean": 4.13, "tensor": [[4.37, 0.32, -0.25], [0.26, 4.11, 0.01], [-0.23, 0.06, 3.9]]}, {"site": "Si", "mean": 3.27, "tensor": [[3.03, -0.13, 0.2], [-0.08, 3.17, 0.11], [0.19, 0.03, 3.62]]}, {"site": "B", "mean": 2.55, "tensor": [[2.66, -0.1, 0.23], [-0.07, 2.48, -0.08], [0.11, -0.04, 2.51]]}, {"site": "O1", "mean": -1.88, "tensor": [[-1.48, 0.43, -0.42], [0.4, -1.92, 0.21], [-0.45, 0.2, -2.23]]}, {"site": "O2", "mean": -1.98, "tensor": [[-2.13, 0.49, 0.23], [0.43, -2.09, -0.06], [0.21, -0.06, -1.71]]}, {"site": "O3", "mean": -2.07, "tensor": [[-1.3, -0.38, -0.07], [-0.37, -2.69, -0.19], [-0.08, -0.15, -2.2]]}, {"site": "O4", "mean": -1.97, "tensor": [[-2.31, 0.17, 0.36], [0.2, -1.91, -0.22], [0.39, -0.15, -1.71]]}, {"site": "O5", "mean": -2.05, "tensor": [[-1.29, 0.37, 0.08], [0.38, -2.68, -0.2], [0.07, -0.2, -2.17]]}], "infrared_active_frequencies_cm-1": [90, 101, 113, 120, 143, 149, 163, 179, 180, 193, 200, 250, 256, 282, 300, 311, 338, 366, 369, 400, 403, 443, 466, 480, 484, 529, 530, 560, 607, 647, 676, 737, 821, 830, 859, 869, 902, 920, 955, 975, 985, 1011, 1020, 1028, 1031, 1142], "permittivity_that_each_adds": [0.1, 0.01, 0.11, 0.14, 0.08, 0.08, 0.12, 1.54, 3.06, 0.02, 0.21, 0.03, 0.0, 0.0, 0.0, 0.04, 0.02, 0.08, 0.06, 0.01, 0.03, 0.26, 0.0, 0.07, 0.05, 0.11, 0.01, 0.03, 0.01, 0.04, 0.0, 0.1, 0.04, 0.09, 0.0, 0.42, 0.0, 0.12, 0.01, 0.0, 0.13, 0.1, 0.05, 0.02, 0.1, 0.0], "other_optical_frequencies_cm-1": [], "highest_polar_longitudinal_frequency_cm-1": 1146}, "ground_state": {"method": "r²SCAN+U", "program": "dft", "energy_above_hull_meV_per_atom": 0, "magnetic_order": "ferromagnetic", "kind_of_order_is_decided_in_this_method": false}, "notes_on_the_results": {"notes": ["Of the 7.50 that the ions add to the mean permittivity, 3.06 comes from the vibration at 180 cm⁻¹ (kinetic energy 47% O and 41% Ce) and 1.54 from that at 179 cm⁻¹ (52% O and 37% Ce). The lowest vibration that adds 0.1 or more is at 113 cm⁻¹ (71% Ce and 26% O), and adds 0.11. The polar vibrations' mean frequency, weighted by what each adds and taken over inverse squares, is 199 cm⁻¹. That leaves out those under 101 cm⁻¹, which together add only 0.10.", "The lowest optical vibration's kinetic energy is 67% Ce and 29% O, and the highest one's 49% B and 46% O.", "For comparison, the crystal was relaxed again and calculated wholly in PBEsol, with a U of 4 eV on Ce. Its volume there is 0.5% smaller. Its gap on the k-mesh is then 3.97 eV. That gives a mean electronic permittivity of 3.52 and a static one of 10.9, with the lowest vibration at 96 cm⁻¹. That relaxation, and any run in PBEsol with phonons or Berry phases, count in this record's times, but not in its values.", "The remaining notes are on the crystal's structure and ground state.", "The magnetic order is undecided, since the lowest states are too close to rank with confidence."]}, "run_times": {"this_property": ["r²SCAN+U finite-difference Γ-point phonons with their ground state (24 atoms, 4×4×4 k-mesh, spin-polarised): 45 min on 16 vCPUs (AMD EPYC).", "r²SCAN+U single point with Berry-phase polarisation, 49 runs (24 atoms, 5×5×5 k-mesh, spin-polarised): 77 s to 4.0 min each on 16 vCPUs (AMD EPYC), summing to 2.5 h.", "HSE06 single point (24 atoms, 18 k-points, spin-polarised): 6.5 min on 16 vCPUs (AMD EPYC).", "HSE06 DFPT permittivity and Born charges with their ground state (24 atoms, 18 k-points, spin-polarised): 22 min on 32 vCPUs (AMD EPYC).", "PBEsol+U single point, 4 runs (24 atoms, spin-polarised): from 25 s (3×3×3 k-mesh, light settings) to 5.7 min (4×4×4 k-mesh) on 4 vCPUs (AMD EPYC), summing to 7.6 min.", "PBEsol+U single point (24 atoms, 150 k-points, spin-polarised): 50 s on 16 vCPUs (AMD EPYC).", "PBEsol+U search for the lowest filling of the orbitals, 2 runs (24 atoms, 12 k-points, spin-polarised, light settings): 17 s to 2.6 min each on 4 vCPUs (AMD EPYC).", "PBEsol+U relaxation (24 atoms, 4×4×4 k-mesh, spin-polarised, 10 steps): 2.1 min on 16 vCPUs (AMD EPYC).", "PBEsol+U single point with band energies, 2 runs (24 atoms, 150 k-points, spin-polarised): 53 s (bands at 50 k-points) and 53 s (bands at 37 k-points) on 16 vCPUs (AMD EPYC).", "PBEsol+U DFPT Γ-point phonons, permittivity and Born charges with their ground state (24 atoms, 4×4×4 k-mesh, spin-polarised): 41 min on 16 vCPUs (AMD EPYC).", "Together these used 79 vCPU-hours."]}}